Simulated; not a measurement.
{"formula": "Cs2Li2NpTe4", "space_group": "C2/m", "property": "band gap", "method": {"name": "HSE06, without phonons or spin–orbit coupling", "program": "dft", "known_error": "We have no test on such magnets, and in our tests on four magnetic dioxides of actinides HSE06 missed the measured gap by 0.3 eV on average."}, "notes": ["Whether the gap is direct is judged in the zone of the magnetic cell, which is twice as large as the crystal's primitive cell and folds its bands.", "Spin–orbit coupling, which is left out, splits a partly filled f shell, and may change this gap markedly.", "The remaining notes are on the crystal's structure and ground state.", "A partly filled 5f shell has several states in r²SCAN, and a calculation can end in one that is up to 0.1 eV per atom above the lowest, with another gap and another ranking of the magnetic orders.", "The ground state's moments on neptunium are the spins alone, without the orbital moments that spin–orbit coupling brings. The real moments on neptunium, and their order, may be quite different, or they may vanish.", "r²SCAN+rVV10 can choose the wrong magnetic order, or give one to a crystal that really has none."], "values": {"band_gap_eV": 1.41, "gap_type": "indirect", "least_direct_gap_eV": 1.48, "band_gap_with_spin_orbit_eV": null}, "structure": {"cell": {"a": 16.715, "b": 4.6, "c": 8.731, "beta": 108.98}, "sites": [["Cs", "4i", 0.137, 0, 0.5639], ["Li", "4i", 0.3188, 0, 0.0142], ["Np", "2a", 0, 0, 0], ["Te", "4i", 0.1913, 0, 0.1639], ["Te", "4i", 0.4841, 0, 0.2264]], "relaxed_in": "r²SCAN+rVV10", "starting_structure": "a calculated one from the Alexandria database"}, "ground_state": {"method": "r²SCAN+rVV10", "program": "dft", "energy_above_hull_meV_per_atom": 0, "band_gap_eV": 0.91, "band_gap_with_spin_orbit_eV": 0.83, "magnetic_order": "antiferromagnetic"}, "notes_on_the_results": {"notes": ["HSE06 with spin–orbit coupling isn't set up here for magnets. The change that the coupling makes in r²SCAN+rVV10 would leave a gap of 1.33 eV, but what it does to this partly filled shell there needn't hold in HSE06."]}, "run_times": {"this_property": ["HSE06 single point with band energies (18 atoms, 18 k-points, bands at 8 k-points, spin-polarised): 18 min on 32 vCPUs (AMD EPYC).", "PBEsol+U single point, with its SCF unconverged (18 atoms, 8 k-points, spin-polarised): 8.9 min on 4 vCPUs (AMD EPYC).", "PBEsol+U single point, 2 runs (18 atoms, 8 k-points, spin-polarised): 24 s to 9.6 min each on 4 vCPUs (AMD EPYC).", "PBEsol+U search for the lowest filling of the orbitals (18 atoms, 8 k-points, spin-polarised, light settings): 12 min on 4 vCPUs (AMD EPYC).", "HSE06 single point with band energies, with its SCF unconverged, 2 runs (18 atoms, 18 k-points, bands at 8 k-points, spin-polarised): 2.8 to 5.0 min each on 32 vCPUs (AMD EPYC).", "Together these used 16 vCPU-hours."]}}